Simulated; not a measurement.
{"formula": "Ba2YHO3", "space_group": "P4/nmm", "property": "refractive index and optical absorption", "method": {"name": "r²SCAN by independent particles, moved to HSE06's gap, without excitons, local fields, phonons or spin–orbit coupling", "program": "dft", "known_error": "In our tests on 54 crystals with direct gaps over 1.2 eV, it missed the refractive index measured below the gap by 3% on average, while Abbe numbers were about a quarter too high, and absorption near the edge was often only half the measured."}, "notes": ["The remaining notes are on the crystal's structure and ground state.", "The gap in r²SCAN is typically 20 to 30% too narrow, by our tests."], "values": {"refractive_index_at_long_wavelengths": 1.91, "electronic_permittivity": 3.64, "refractive_index_at_589_nm": 1.95, "refractive_index_at_589_nm_by_polarisation": {"across c": 1.94, "along c": 1.98}, "birefringence_at_long_wavelengths": 0.034, "birefringence_at_589_nm": 0.036, "abbe_number": 30, "onset_of_direct_absorption_at_1_per_μm_eV": 5.19, "onset_above_band_gap_eV": 0.61, "onset_of_direct_absorption_at_10_per_μm_eV": 5.39, "direct_absorption_at_589_nm_per_μm": 0, "efficiency_of_an_ideal_solar_cell_0.5_μm_thick_by_direct_absorption_percent": 0.0}, "structure": {"origin_choice": 2, "cell": {"a": 4.371, "c": 13.874}, "sites": [["Ba", "2c", 0.25, 0.25, 0.1004], ["Ba", "2c", 0.25, 0.25, 0.375], ["Y", "2c", 0.25, 0.25, 0.7638], ["O", "2c", 0.25, 0.25, 0.9204], ["O", "4f", 0.75, 0.25, 0.2599], ["H", "2c", 0.25, 0.25, 0.5781]], "relaxed_in": "r²SCAN", "starting_structure": "a guess, made by putting other elements into another crystal's structure, and relaxing or resizing it with learned potentials"}, "ground_state": {"method": "r²SCAN", "program": "dft", "energy_above_hull_meV_per_atom": 0, "magnetic_order": "none"}, "notes_on_the_results": {"notes": ["Every transition is moved up by 0.83 eV, which makes the least direct gap 4.63 eV, as in HSE06. The band gap in HSE06 is 4.58 eV, and without phonons nothing is absorbed between the two.", "The transition across r²SCAN's least direct gap, at Γ, is forbidden or nearly so: its Kane energy 2|p|²/m is under 0.01 eV. The first transition at that point whose mean Kane energy is 1 eV or more lies 0.62 eV higher.", "Direct absorption that is under 1 per μm, but can still matter in a thick piece, begins at the least direct gap of 4.63 eV.", "The polarisations' onsets lie close together: their spread, from where one reaches 1 per μm to where all do, is 0.05 eV.", "Up to 12 eV, the mean ε₂, smoothed by 0.1 eV, has peaks of 3.1 at 5.6 eV, 4.7 at 6.5 eV and 5.4 at 7.3 eV.", "The onsets share the error of HSE06's gap. In our tests on crystals other than halides to which it gave 4 to 6 eV, HSE06 missed 14 measured band gaps by 0.4 eV on average, nearly always too narrow, and 28 edges of absorption by as much, either way."]}, "run_times": {"this_property": ["HSE06 single point with band energies (14 atoms, 18 k-points, bands at 6 k-points): 18 s on 16 vCPUs (Intel Xeon).", "r²SCAN single point with independent-particle optics (14 atoms, 64 k-points, 16-point k-mesh for the optics, 133 bands, k·p interpolation between the k-points): 41 s on 4 vCPUs (Intel Xeon).", "r²SCAN single point with independent-particle optics (14 atoms, 64 k-points, 1 k-point for the optics, 59 empty bands): 15 s on 4 vCPUs (Intel Xeon).", "Together these used 8.5 vCPU-minutes."]}}